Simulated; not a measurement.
{"material": "amorphous Sn₀.₇Zr₀.₃O₂ on Si", "family": "amorphous insulators on silicon, germanium and other cubic channels", "design": {"channel": "Si", "host": "Sn", "guest": "Zr", "share": 0.3, "nitrogen": 0}, "what": "band alignment of amorphous Sn₀.₇Zr₀.₃O₂ and Si(001), as the mean of 10 stacks", "method": "A stack is periodic, with two abrupt interfaces on Si(001), and has no native oxide, interlayer, hydrogen or fixed charge. The insulator has just enough extra anions to take the electrons of the faces' cut bonds. The insulator was melted and quenched between the faces by the learned potential PET-MAD, with every mass set to 25 u, under restraints that keep the channel whole, its back bonds free of anions, the anions apart and the film unpolarised. Then r²SCAN relaxed it for up to about eight steps at one k-point, with the channel's inner planes held, and lined up the two sides by the potentials at their atoms. The insulator's edges are medians over 6 cells of the glass alone, which PET-MAD quenched and r²SCAN relaxed. They are from PBE0 with 1/ε∞ of exact exchange, in one snapshot of PET-MAD's zero-point and 300 K vibrations. The channel's edges are HSE06's at r²SCAN's lattice, with the valence edge raised as spin–orbit coupling raises r²SCAN's. The code is our DFT code, but for the channel's lattice and spin–orbit shift and the glass's ε∞, which are VASP's. The optical permittivity is from r²SCAN in VASP.", "check_against_measurements": {"summary": "This method failed its check, against internal photoemission from one group on 12 channels and photoemission from seven groups on silicon. Between channels, a change in the insulator's conduction edge over the channel's valence edge was 0.68 eV off (root mean square), where 0.5 was allowed and predicting no change gives 0.70. A change of insulator was 0.69 eV off for electrons, against 0.64, and 0.87 for holes, against 0.92. Without silica, both were about twice as far off as predicting no change. Against internal photoemission, the conduction edges of insulators other than silica lay 0.5 eV too low on silicon, on average, and 0.5 eV too high on germanium. Barriers for holes were 0.7 eV too high on average, and Al₂O₃'s and HfO₂'s on silicon 0.9 to 2.3 eV too high. Nine of the alloy channels weren't compared, SiGe among them. The channel's gap, which the barrier for electrons subtracts, is unchecked, as are the density, the permittivity and the bonds.", "properties": {}}, "caveats": ["The potential feels no long-range field, and it sets where the ions near the interface end up, and so the interface's dipole. Melting eight pairs again in r²SCAN moved their mean barriers by up to 0.7 eV, and the standard errors leave that out.", "A stack has a gap if r²SCAN gives it over 0.3 eV at its one k-point. The others are averaged in, and the mean is unsound if they are the majority.", "By our own rule, a cell is partly crystallised if its cations' strongest Bragg peak is over half a perfect crystal's. Glassy ones have 0.15 to 0.4 of it, and some lie between.", "The hybrid's gaps of these glasses can miss those of real films by about 2 eV either way. Silica's is 9.9 eV against a measured 8.9 (Afanas'ev and Stesmans, 2000)."], "percent_of_stacks_with_a_gap": 10.0, "channel_gap_ev": 1.117, "values": {"electron_barrier_ev": null, "hole_barrier_ev": null, "insulator_gap_ev": 3.711, "density_g_cm3": 5.851, "optical_permittivity": 4.097}, "standard_errors_of_sampling": {"electron_barrier_ev": 0.124, "hole_barrier_ev": 0.123, "insulator_gap_ev": 0.159, "density_g_cm3": 0.076, "optical_permittivity": 0.059}, "standard_deviation_between_stacks_ev": 0.26, "with_the_glass_edges_from": {"r2scan": {"electron_barrier_ev": null, "hole_barrier_ev": null}, "hse06": {"electron_barrier_ev": null, "hole_barrier_ev": null}, "dielectric_dependent_pbe0_at_rest": {"electron_barrier_ev": null, "hole_barrier_ev": null}}, "partly_crystallised_but_counted_with_the_rest": {"stacks": "0 of 10", "cells_of_the_glass": "0 of 6"}, "definitions": "The barrier for holes is the channel's valence edge less the insulator's, and that for electrons is the insulator's conduction edge less the channel's. By our own rule, the glass's valence edge passes over one filled level for every 20 anions, which in oxides usually puts it 0.2 to 0.7 eV under the highest, and with nitrogen can put it further. Its conduction edge passes over up to as many empty levels that are spread over fewer than ten atoms.", "notes_on_the_results": {"why_null": "Most of this design's stacks have no gap, so charge can cross their interfaces and pin the line-up. The mean barriers are left null, as are those of each stack with no gap."}, "run_times": ["r²SCAN and HSE06 on the channel's crystal in our DFT code (8 atoms): 26 s on 16 vCPUs (Intel Xeon).", "melt, quench and vibrations of the glass with PET-MAD, 6 runs (108 atoms): 1,077 to 2,449 s each on 4 vCPUs (AMD EPYC, Intel Xeon).", "r²SCAN relaxation of the glass in our DFT code, 6 runs (108 atoms): 269 to 759 s each on 16 vCPUs (AMD EPYC, Intel Xeon).", "levels of the glass in our DFT code, once with HSE06 and twice with dielectric-dependent PBE0, 6 runs (108 atoms): 345 to 586 s each on 16 vCPUs (AMD EPYC, Intel Xeon).", "melt and quench of the insulator on the channel with PET-MAD, 10 runs (224 atoms): 591 to 1,166 s each on 16 vCPUs (AMD EPYC, Intel Xeon).", "r²SCAN relaxation of the stack in our DFT code, 10 runs (224 atoms): 145 to 538 s each on 16 vCPUs (AMD EPYC, Intel Xeon)."]}